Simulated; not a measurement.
{"formula": "Fe9Ti3O16", "space_group": "P-1", "property": "effective masses", "method": {"name": "r²SCAN+U without spin–orbit coupling or phonons, as the bare bands' conductivity masses, averaged over each edge's carriers at 300 K", "program": "The DFT code and BoltzTraP2 26.3.1"}, "notes": ["A carrier's mass is the harmonic mean over directions.", "The distance to the next band is the least at one k-point, among the states within 0.1 eV of the edge.", "A density-of-states mass is that of one band with both spins which would hold as many carriers.", "The moments are held in their order, which a real crystal may have lost at 300 K. Another order, even of nearly the same energy, can halve or double a heavy mass.", "Values are capped at 50 mₑ. A heavier mass is only rough, and the interpolation's noise can make it far too light.", "These masses can depend strongly on the U, and with the same U two codes differed by a quarter in one of our tests. Real carriers in such a crystal may hop as small polarons, which are left out.", "Coordinates of k are in the reciprocal axes of the conventional cell.", "The remaining notes are on the crystal's structure and ground state.", "In our tests on oxides, the gap in r²SCAN with a U missed measured ones by 0.5 eV on average, and was about as often too wide as too narrow.", "r²SCAN+U can choose the wrong magnetic order, or give one to a crystal that really has none."], "caution": "Some of these results are doubtful; see the notes after them.", "values": {"electron_mass_mₑ": 41, "electron_masses_by_direction_mₑ": {"normal to the bc plane": 26, "at 17° from b": 40, "at 17° from the normal to the ab plane": "over 50"}, "electron_density_of_states_mass_mₑ": 8.2, "effective_density_of_conduction_states_at_300_K_per_cm3": 5.9e+20, "conduction_bottom_at": "zone-boundary point k = (0.5, −0.5, 0)", "distance_to_the_next_conduction_band_of_its_spin_eV": 0.09, "distance_to_the_conduction_bottom_of_the_other_spin_eV": 0.54, "hole_mass_mₑ": 18, "hole_masses_by_direction_mₑ": {"at 9° from [111]": 8.6, "at 13° from [11−1]": 40, "at 23° from a": 47}, "hole_density_of_states_mass_mₑ": 8.6, "effective_density_of_valence_states_at_300_K_per_cm3": 6.3e+20, "valence_top_at": "zone-boundary point k = (0, 0, 0.5)", "distance_to_the_next_valence_band_of_its_spin_eV": 0.01, "distance_to_the_valence_top_of_the_other_spin_eV": 0.06}, "structure": {"cell": {"a": 5.982, "b": 10.426, "c": 10.468, "alpha": 98.46, "beta": 90.24, "gamma": 106.33}, "sites": [["Fe", "1a", 0, 0, 0], ["Fe", "1b", 0, 0, 0.5], ["Fe", "1d", 0.5, 0, 0], ["Fe", "1h", 0.5, 0.5, 0.5], ["Fe", "2i", 0.1008, 0.694, 0.5362], ["Fe", "2i", 0.1471, 0.8101, 0.2204], ["Fe", "2i", 0.2464, 0.4956, 0.7458], ["Fe", "2i", 0.2487, 0.503, 0.2546], ["Fe", "2i", 0.2462, 0.9941, 0.7513], ["Fe", "2i", 0.3538, 0.1996, 0.285], ["Fe", "2i", 0.4031, 0.2979, 0.973], ["Ti", "1c", 0, 0.5, 0], ["Ti", "1f", 0.5, 0, 0.5], ["Ti", "2i", 0.1246, 0.754, 0.8781], ["Ti", "2i", 0.3746, 0.256, 0.632], ["O", "2i", 0.0522, 0.6064, 0.1756], ["O", "2i", 0.0654, 0.1408, 0.1866], ["O", "2i", 0.0675, 0.6337, 0.6978], ["O", "2i", 0.0874, 0.1274, 0.6696], ["O", "2i", 0.1583, 0.3783, 0.065], ["O", "2i", 0.1811, 0.8591, 0.0438], ["O", "2i", 0.1933, 0.3614, 0.5587], ["O", "2i", 0.2112, 0.8868, 0.5666], ["O", "2i", 0.2782, 0.6195, 0.935], ["O", "2i", 0.2991, 0.1025, 0.9278], ["O", "2i", 0.3286, 0.1218, 0.4428], ["O", "2i", 0.33, 0.6357, 0.4384], ["O", "2i", 0.4218, 0.8583, 0.817], ["O", "2i", 0.4324, 0.3576, 0.7935], ["O", "2i", 0.4469, 0.3899, 0.3155], ["O", "2i", 0.4525, 0.8791, 0.3353]], "relaxed_in": "r²SCAN+U (U = 2.5 eV on Fe and 1.4 eV on Ti)", "starting_structure": "a calculated one from the Materials Project"}, "ground_state": {"method": "r²SCAN+U", "program": "dft", "energy_above_hull_meV_per_atom": 10, "magnetic_order": "ferrimagnetic"}, "notes_on_the_results": {"notes": ["Electrons, whose edge lies at the zone-boundary point k = (0.5, −0.5, 0): 25.6 mₑ normal to the bc plane, 40.1 at 17° from b and 120 at 17° from the normal to the ab plane, with a harmonic mean of 41.3. Their density-of-states mass, that of one band with both spins which would hold as many carriers as all their valleys do, is 8.24 mₑ. At the edge's own wavevector, the next band of its spin lies 0.12 eV higher. Among the states within 0.1 eV of the edge, that vertical distance falls to about 0.09 eV. The other spin's edge lies about 0.54 eV higher.", "HSE06 puts the valence top at zone-boundary point k = (0.5, −0.5, 0.5), so the holes' masses may differ from these.", "The remaining notes are on the crystal's structure and ground state.", "The lowest calculated mixture of competing phases rests on the fitted energy of Fe, with which that metal's compounds are usually off by 0.1 eV for each of its atoms, and seldom by over 0.3. Alloys and other metal-rich compounds of Fe are left out in r²SCAN+U, and one of them might lower the mixture."], "on_the_method": {"known_error": "We have no test on magnets or on bands as narrow as its electrons' and holes', whose masses depend strongly on the functional and the U, and whose real carriers often hop as small polarons."}}, "run_times": {"this_property": ["r²SCAN+U single point with band energies, 8 runs (56 atoms, 72 k-points, spin-polarised): from 2.0 min (bands at 1 k-point) to 7.2 min (bands at 160 k-points) on 16 vCPUs (Intel Xeon), summing to 41 min.", "BoltzTraP2, band interpolation and Boltzmann transport (56 atoms, 27 bands, 298 irreducible k-points): 8 s on 4 vCPUs (Intel Xeon).", "Together these used 11 vCPU-hours."]}}